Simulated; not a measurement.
{"formula": "TiW7", "space_group": "P4/mmm", "property": "surface energy and work function", "of": {"face": "(0 0 1)", "terminations": ["TiW, with 2 W at 1.59 Å beneath it as cut", "2 W, with 2 W at 1.58 Å and 2 W at 3.15 Å beneath it as cut"]}, "method": {"name": "r²SCAN on a slab", "program": "dft", "known_error": "In our r²SCAN tests, work functions were 0.2 eV too low on average and up to 0.7 (37 faces of 16 crystals), and five elements' mean surface energies within 21% of measurement; compounds' are untested."}, "notes": ["The surface stress is rough: in our test on one face of a metal, it went from 0.8 to 1.9 N/m with the mesh and the thickness.", "The cut breaks 35.0 W–W (2.74 to 3.17 Å) and 25.0 Ti–W (2.74 to 3.16 Å) bonds per nm², for the two new faces together.", "The slab's two sides differ, so its energy and stress are their means, and any pair of numbers is in the order of the terminations.", "The slab is bare and stoichiometric. A learned potential (PET-OMat) chose its cut and starting positions, from which r²SCAN relaxed it, with its middle held. A reconstruction may have been missed, and no other thickness was tried.", "The values leave out spin–orbit coupling."], "values": {"mean_surface_energy_J_per_m2": 4.02, "work_function_eV": [3.82, 4.09], "mean_tensile_surface_stress_averaged_over_directions_N_per_m": 2.8, "outer_atoms_move_out_from_slab_middle_A": [{"Ti": 0.04, "W": -0.2}, {"W": -0.13}]}, "structure": {"cell": {"a": 4.474, "c": 6.326}, "sites": [["Ti", "1a", 0, 0, 0], ["W", "1b", 0, 0, 0.5], ["W", "1c", 0.5, 0.5, 0], ["W", "1d", 0.5, 0.5, 0.5], ["W", "4i", 0, 0.5, 0.2507]], "relaxed_in": "r²SCAN", "starting_structure": "a calculated one from the Open Quantum Materials Database", "slab": {"atoms": 16, "thickness_A": 12.7, "surface_cell": {"a": 4.47, "b": 4.47, "gamma": 90.0}}}, "ground_state": {"method": "r²SCAN", "program": "dft", "energy_above_hull_meV_per_atom": 0, "magnetic_order": "none"}, "run_times": {"this_property": ["The learned potential PET-OMat, first guess at the structure, which DFT may not use (8 atoms): 8 s on 4 vCPUs (AMD EPYC).", "The learned potential PET-OMat, screening and relaxations of candidate slabs, 4 runs (at most 112 atoms): from 17 s (1 face) to 2.2 min (13 faces) on 16 vCPUs, summing to 3.4 min.", "r²SCAN relaxation in a fixed cell (24 atoms, 54 k-points, cell with vacuum, 5 steps): 4 s on one H100 GPU.", "r²SCAN relaxation in a fixed cell, 4 runs (cell with vacuum): from 15 s (16 atoms, 81 k-points, 4 steps) to 2.2 min (48 atoms, 27 k-points, 6 steps) on 16 vCPUs, summing to 5.4 min.", "r²SCAN single point, 5 runs: from 20 s (8 atoms, 1,755 k-points) to 89 s (24 atoms, 117 k-points, cell with vacuum) on 4 vCPUs, summing to 4.0 min.", "r²SCAN single point, 5 runs: from 32 s (24 atoms, 91 k-points, cell with vacuum) to 2.4 min (48 atoms, 52 k-points, cell with vacuum) on 16 vCPUs (AMD EPYC), summing to 6.5 min.", "Together these used 4.3 vCPU-hours and 4 s of an H100.", "These runs were for 5 cuts of its faces together."]}}